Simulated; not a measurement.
{"formula": "NiHfTe2", "space_group": "Cmce", "property": "plasma frequency and Fermi velocity", "method": {"name": "r²SCAN+rVV10", "program": "The DFT code and BoltzTraP2 26.3.1", "known_error": "In our tests on 28 metals, its plasma frequencies missed the measured ones by 13% in the median and were mostly too high, most of all in the magnets Fe and FeSn, at 1.7 and 2.6 times the measured."}, "notes": ["BoltzTraP2 interpolated the bands from 620 irreducible k-points. The sums over the Fermi surface are at 300 K, without spin–orbit coupling. The plasma frequency is Drude's, unscreened. All electrons are taken to have one mean free path λ, which isn't calculated. Correlations that make electrons heavier are left out."], "structure": {"cell": {"a": 7.971, "b": 14.758, "c": 6.625}, "sites": [["Ni", "8f", 0, 0.059, 0.1439], ["Hf", "8d", 0.2894, 0, 0], ["Te", "8e", 0.25, 0.1586, 0.25], ["Te", "8f", 0, 0.1089, 0.7613]], "relaxed_in": "r²SCAN+rVV10", "starting_structure": "a calculated one from the Open Quantum Materials Database"}, "values": {"plasma_frequency_eV": 1.7, "rms_fermi_velocity_1e5_m_per_s": 4.07, "resistivity_times_mean_free_path_1e-16_ohm_m2": 71.6, "lowest_plasma_frequency_eV": 0.96, "highest_plasma_frequency_eV": 2.14, "resistivity_times_mean_free_path_along_best_axis_1e-16_ohm_m2": 48.2, "resistivity_times_mean_free_path_along_worst_axis_1e-16_ohm_m2": 200}, "ground_state": {"method": "r²SCAN+rVV10", "program": "dft", "energy_above_hull_meV_per_atom": 77, "magnetic_order": "none"}, "notes_on_the_results": {"notes": ["The plasma frequency is 2.14 eV along a, 1.79 along c and 0.96 along b, with a root mean square of 1.70. On their own k-mesh, these sums have 0.16 states per eV and atom at the Fermi level.", "The resistivity times λ is 48.2 × 10⁻¹⁶ Ω m² along a, 62.1 along c and 200 along b, with a harmonic mean of 71.6.", "The remaining notes are on the crystal's structure and ground state.", "The crystal lies 77 meV per atom above another structure of this formula, one from our own calculations in space group P3m1."]}, "run_times": {"this_property": ["r²SCAN+rVV10 single point with band energies, 7 runs (16 atoms, 120 k-points): from 36 s (bands at 45 k-points) to 2.4 min (bands at 620 k-points) on 16 vCPUs (Intel Xeon), summing to 9.9 min.", "BoltzTraP2, band interpolation and Boltzmann transport, 4 runs (16 atoms, 7 bands): from 2 s (92 irreducible k-points) to 5 s (620 irreducible k-points) on 4 vCPUs (AMD EPYC), summing to 14 s.", "Together these used 2.7 vCPU-hours."]}}